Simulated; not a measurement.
{"formula": "Na2CO3", "space_group": "P6_3/mmc", "property": "phonon spectrum", "method": {"name": "harmonic phonons by finite displacements in r²SCAN", "program": "Our DFT code for the forces and phonopy 4.13 for the interpolation, with our own scripts for the force constants and sums", "known_error": "In our tests of r²SCAN, 11 of 136 crystals with a measured structure had an imaginary mode, and in 7 crystals whose lowest mode was at 20i to 73i cm⁻¹, VASP's lay within 9 cm⁻¹ of it."}, "notes": ["The force constants are from frozen waves at 4 distinct wavevectors, on a superlattice that is at least 10 Å across.", "The LO–TO splitting is from Born charges and ε∞ found by perturbation theory in our DFT code with r²SCAN.", "The optical frequencies at Γ are without the shift of the longitudinal modes.", "The zone's boundary is listed only where a wave doubles the cell.", "The dispersion's lines are in the reciprocal axes of the conventional cell, and run from Γ up to the wave that doubles the primitive cell. A point with * is interpolated, which is least sure for the lowest branches, and can make a real mode imaginary. At ζ = 0 the longitudinal modes have their shift for that direction.", "A negative frequency is an imaginary one.", "The remaining notes are on the crystal's structure and ground state.", "A real form can lie above another if it is made at high pressure or temperature. DFT can also misrank two forms, as r²SCAN puts rutile above anatase, and hcp Co above bcc.", "The gap in r²SCAN is typically 20 to 30% too narrow, by our tests."], "caution": "Some of these results are doubtful; see the notes after them.", "structure": {"cell": {"a": 5.216, "c": 6.132}, "sites": [["Na", "2a", 0, 0, 0], ["Na", "2c", "1/3", "2/3", 0.25], ["C", "2d", "1/3", "2/3", 0.75], ["O", "6h", 0.809, 0.618, 0.25]], "relaxed_in": "r²SCAN", "starting_structure": "a calculated one from the Materials Project"}, "values": {"has_imaginary_modes": true, "most_imaginary_frequency_cm-1": -133, "most_imaginary_at": "Γ", "highest_frequency_cm-1": 1575, "optical_frequencies_at_gamma_cm-1": [-133, -107, 89, 101, 107, 107, 129, 129, 131, 131, 132, 132, 145, 145, 236, 236, 239, 254, 254, 257, 296, 693, 693, 697, 697, 868, 876, 1108, 1108, 1444, 1444, 1462, 1462], "highest_longitudinal_frequency_at_gamma_cm-1": 1575, "frequencies_at_zone_boundary_cm-1": {"A": [-121, -121, -37, -37, -37, -37, 92, 92, 136, 136, 136, 136, 164, 164, 164, 164, 180, 180, 240, 240, 240, 240, 324, 324, 695, 695, 695, 695, 876, 876, 1108, 1108, 1453, 1453, 1453, 1453], "L": [-90, -90, 76, 76, 89, 89, 115, 115, 135, 135, 137, 137, 171, 171, 190, 190, 212, 212, 239, 239, 245, 245, 291, 291, 694, 694, 702, 702, 872, 872, 1102, 1102, 1450, 1450, 1510, 1510], "M": [-86, -80, -75, 59, 91, 105, 109, 120, 125, 137, 141, 151, 156, 156, 180, 192, 217, 235, 236, 241, 250, 253, 256, 300, 691, 697, 702, 704, 870, 873, 1101, 1103, 1431, 1469, 1470, 1574]}, "dispersion_cm-1": {"(ζ, 0, 0)": {"ζ = 0": [-133, -107, 0, 0, 0, 89, 101, 107, 107, 129, 129, 131, 132, 132, 145, 145, 176, 236, 236, 239, 254, 257, 296, 321, 693, 694, 697, 697, 868, 876, 1108, 1108, 1444, 1444, 1462, 1575], "ζ = 1/4*": [-113, -88, -62, 70, 72, 97, 115, 115, 120, 127, 131, 133, 148, 150, 163, 163, 180, 235, 236, 240, 253, 255, 290, 304, 691, 696, 698, 702, 869, 875, 1104, 1105, 1435, 1457, 1469, 1574], "ζ = 1/2": [-86, -80, -75, 59, 91, 105, 109, 120, 125, 137, 141, 151, 156, 156, 180, 192, 217, 235, 236, 241, 250, 253, 256, 300, 691, 697, 702, 704, 870, 873, 1101, 1103, 1431, 1469, 1470, 1574]}, "(ζ, ζ, 0)": {"ζ = 0": [-133, -107, 0, 0, 0, 89, 101, 107, 107, 129, 129, 131, 132, 132, 145, 145, 176, 236, 236, 239, 254, 257, 296, 321, 693, 694, 697, 697, 868, 876, 1108, 1108, 1444, 1444, 1462, 1575], "ζ = 1/3*": [-82, -44, -44, 63, 63, 119, 121, 121, 128, 128, 140, 159, 175, 175, 186, 186, 188, 234, 239, 239, 252, 255, 255, 293, 691, 698, 702, 702, 871, 871, 1101, 1101, 1445, 1472, 1472, 1559], "ζ = 1/2": [-86, -80, -75, 59, 91, 105, 109, 120, 125, 137, 141, 151, 156, 156, 180, 192, 217, 235, 236, 241, 250, 253, 256, 300, 691, 697, 702, 704, 870, 873, 1101, 1103, 1431, 1469, 1470, 1574]}, "(0, 0, ζ)": {"ζ = 0": [-133, -107, 0, 0, 0, 89, 107, 107, 129, 129, 131, 131, 132, 132, 145, 145, 151, 236, 236, 239, 254, 254, 296, 339, 693, 693, 697, 697, 876, 876, 1108, 1108, 1444, 1444, 1462, 1462], "ζ = 1/4*": [-130, -112, -41, -41, 59, 65, 65, 94, 130, 130, 142, 142, 147, 147, 156, 156, 156, 217, 235, 235, 249, 249, 308, 335, 694, 694, 697, 697, 876, 876, 1108, 1108, 1447, 1447, 1460, 1460], "ζ = 1/2": [-121, -121, -37, -37, -37, -37, 92, 92, 136, 136, 136, 136, 164, 164, 164, 164, 180, 180, 240, 240, 240, 240, 324, 324, 695, 695, 695, 695, 876, 876, 1108, 1108, 1453, 1453, 1453, 1453]}}, "density_of_states": {"bin_width_cm-1": 100, "percent_of_modes": [10, 30, 18, 1, 0, 0, 8, 3, 6, 0, 0, 6, 0, 0, 9, 3], "percent_imaginary": 7.1}, "mean_frequency_cm-1": null, "zero_point_energy_meV_per_atom": null, "vibrational_entropy_J_per_K_mol_atoms": null, "isochoric_heat_capacity_J_per_K_mol_atoms": null}, "measured": ["Measured on Na2CO3 (C2/m): highest zone-centre phonon 1425 cm⁻¹ (film, 80 K, infrared absorption)."], "ground_state": {"method": "r²SCAN", "program": "our DFT code", "energy_above_hull_meV_per_atom": 27, "magnetic_order": "none"}, "notes_on_the_results": {"notes": ["There are imaginary modes at 4 of the 4 wavevectors that were calculated. The lowest calculated mode is 133i cm⁻¹ at Γ. It has 100% of its kinetic energy on O, and moves the atoms mostly perpendicular to c. O moves furthest. So the crystal would distort at 0 K, unless zero-point motion prevents it. Heat can make such a structure stable, which harmonic phonons can't show.", "The sums over the modes don't count as values, since they need every mode to be real. With every imaginary mode, which is 7.1% of all, taken as a real one of the same size, the sums over the zone give a mean frequency of 459 cm⁻¹, a zero-point energy of 85.4 meV per atom, and at 298 K an entropy of 23.8 and a heat capacity of 17.5 J/(K·mol of atoms). The lowest gap in the spectrum runs from 339 to 691 cm⁻¹.", "The remaining notes are on the crystal's structure and ground state.", "The crystal lies 27 meV per atom above another structure of this formula, one built by analogy with a form of K₂CO₃, in space group P2_1/c."]}, "run_times": {"this_property": ["Our DFT code, r²SCAN single point, 9 runs (12 atoms, 144 k-points): 8 to 18 s each on 4 vCPUs (AMD EPYC), summing to 2.2 min.", "Our DFT code, r²SCAN single point, 16 runs (24 atoms, 72 k-points): 10 to 12 s each on 16 vCPUs (AMD EPYC), summing to 2.8 min.", "Our DFT code, r²SCAN DFPT permittivity and Born charges with their ground state (12 atoms, 100 k-points, further k-points of its own for the field's response): 10 s on 16 vCPUs (AMD EPYC).", "phonopy, phonon spectrum and thermal properties from given force constants (12 atoms): 3 s on 4 vCPUs (AMD EPYC).", "phonopy, phonon density of states from given force constants (12 atoms): 2 s on 4 vCPUs (AMD EPYC).", "phonopy, phonon dispersion from given force constants (12 atoms): 2 s on 4 vCPUs (AMD EPYC).", "Together these used 57 vCPU-minutes."]}}